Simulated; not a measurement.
{"formula": "Ag2As2Se5", "space_group": "C2/m", "property": "electric field gradients and quadrupole couplings", "method": {"name": "r²SCAN+rVV10", "program": "dft", "known_error": "In our tests on 74 crystals, 83 quadrupole couplings of various elements lay typically 10% from the measured ones, and within 25% four times in five, though small ones can be far off."}, "notes": ["The gradients are for atoms at rest. Vzz is the tensor's principal value of largest size. A coupling is the size of eQVzz/h, for the isotope's tabulated quadrupole moment Q (Stone, IAEA, INDC(NDS)-0833, 2021). A site's number counts its element's sites in the structure's order."], "caution": "Some of these results are doubtful; see the notes after them.", "structure": {"cell": {"a": 19.225, "b": 3.589, "c": 6.806, "beta": 102.89}, "sites": [["Ag", "4i", 0.4047, 0, 0.0417], ["As", "4i", 0.1025, 0, 0.5066], ["Se", "2a", 0, 0, 0], ["Se", "4i", 0.1745, 0, 0.8437], ["Se", "4i", 0.3319, 0, 0.6194]], "relaxed_in": "r²SCAN+rVV10", "starting_structure": "a calculated one from the Alexandria database"}, "values": {"sites": {"Ag": {"Vzz_1e21_V_per_m2": 3.31, "asymmetry": 0.0}, "As": {"Vzz_1e21_V_per_m2": -14.3, "asymmetry": 0.16, "Vzz_axis": "at 49° to its shortest bond (to Se)", "isotope": "75As", "quadrupole_coupling_size_MHz": 107, "highest_NQR_line_MHz": 53.8}, "Se1": {"Vzz_1e21_V_per_m2": -35.7, "asymmetry": 0.21}, "Se2": {"Vzz_1e21_V_per_m2": 20.6, "asymmetry": 0.07}, "Se3": {"Vzz_1e21_V_per_m2": -43.2, "asymmetry": 0.26}}}, "ground_state": {"method": "r²SCAN+rVV10", "program": "dft", "energy_above_hull_meV_per_atom": 96, "magnetic_order": "none"}, "notes_on_the_results": {"notes": ["By Löwdin's projections, As's p orbital along the axis of Vzz holds 1.11 electrons, and the two across it 0.88 each on average. These counts move charge from anions to cations, so they compare only between sites with like neighbours, and to about 0.03 electron. In our tests such counts followed large changes of a gradient, but not always those of about 10%.", "At Ag, Se1, Se2 and Se3, a coarser mesh of k-points may change the gradient by up to a quarter, or by 0.04 × 10²¹ V/m² where it is small."]}, "run_times": {"this_property": ["r²SCAN+rVV10 single point with electric field gradients, 2 runs (9 atoms): 26 s (864 k-points) and 43 s (1,920 k-points) on 16 vCPUs (AMD EPYC).", "r²SCAN+rVV10 single point (9 atoms, 392 k-points): 18 s on 16 vCPUs (AMD EPYC).", "Together these used 23 vCPU-minutes."]}}